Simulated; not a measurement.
{"formula": "Sc4Mg5Zr4", "space_group": "I4/m", "property": "plasma frequency and Fermi velocity", "method": {"name": "r²SCAN", "program": "The DFT code and BoltzTraP2 26.3.1", "known_error": "In our tests on 28 metals, its plasma frequencies missed the measured ones by 13% in the median and were mostly too high, most of all in the magnets Fe and FeSn, at 1.7 and 2.6 times the measured."}, "notes": ["BoltzTraP2 interpolated the bands from 810 irreducible k-points. The sums over the Fermi surface are at 300 K, without spin–orbit coupling. The plasma frequency is Drude's, unscreened. All electrons are taken to have one mean free path λ, which isn't calculated. Correlations that make electrons heavier are left out.", "These are the figures of the magnetic order that is given, and can change much with that order.", "The remaining notes are on the crystal's structure and ground state.", "r²SCAN can give a metal moments that are too large, or that the real one lacks, and can choose the wrong order."], "caution": "The crystal's structure or ground state is in some doubt; see the notes after the results.", "structure": {"cell": {"a": 13.531, "c": 3.336}, "sites": [["Sc", "8h", 0.1467, 0.248, 0], ["Mg", "2a", 0, 0, 0], ["Mg", "8h", 0.3209, 0.4517, 0], ["Zr", "8h", 0.0503, 0.6249, 0]], "relaxed_in": "r²SCAN", "starting_structure": "a calculated one from the Alexandria database"}, "values": {"plasma_frequency_eV": 2.3, "rms_fermi_velocity_1e5_m_per_s": 2.32, "resistivity_times_mean_free_path_1e-16_ohm_m2": 24.2, "lowest_plasma_frequency_eV": 1.95, "highest_plasma_frequency_eV": 2.86, "resistivity_times_mean_free_path_along_best_axis_1e-16_ohm_m2": 17.0, "resistivity_times_mean_free_path_along_worst_axis_1e-16_ohm_m2": 30.9, "spin_polarisation_of_current_percent": 2}, "ground_state": {"method": "r²SCAN", "program": "dft", "energy_above_hull_meV_per_atom": 67, "magnetic_order": "ferromagnetic", "kind_of_order_is_decided_in_this_method": false}, "notes_on_the_results": {"notes": ["The plasma frequency is 1.95 eV in the ab plane and 2.86 along c, with a root mean square of 2.30.", "The resistivity times λ is 30.9 × 10⁻¹⁶ Ω m² in the ab plane and 17.0 along c, with a harmonic mean of 24.2.", "The mean plasma frequency is 1.64 eV for the majority spin and 1.61 eV for the minority spin, which add in squares. In these sums the two spins have 0.51 and 0.38 states per eV and atom, with root-mean-square velocities of 2.18 and 2.48 × 10⁵ m/s. With one relaxation time, the current's spin polarisation is 2%, in favour of the majority spin.", "The remaining notes are on the crystal's structure and ground state.", "The magnetic order is undecided, since the lowest states are too close to rank with confidence."]}, "run_times": {"this_property": ["r²SCAN single point with band energies, 8 runs (13 atoms, 324 k-points, spin-polarised): from 34 s (bands at 53 k-points) to 71 s (bands at 294 k-points) on 16 vCPUs (AMD EPYC), summing to 7.1 min.", "BoltzTraP2, band interpolation and Boltzmann transport, 4 runs (13 atoms, 20 bands): from 4 s (53 irreducible k-points) to 8 s (810 irreducible k-points) on 4 vCPUs (Intel Xeon), summing to 22 s.", "Together these used 1.9 vCPU-hours."]}}